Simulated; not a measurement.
{"material": "amorphous Cu₆₆Si₃₄", "nominal_atomic_percent": {"Cu": 66.0, "Si": 34.0}, "how_its_cells_were_made": "The learned potential PET-MAD-S 1.6 cooled 6 melts of about 100 atoms (starting temperature 1100 to 1200 K) at 12 to 38 K/ps, with its pressure corrected to DFT's, to 45% of their starting temperature, and then to 300 K in a few ps. VASP, in r²SCAN at one k-point, without spin, then relaxed each glass's atoms and volume at 0 K. So fast a quench leaves more disorder than a real glass has, and the composition may really crystallise or unmix.", "cell": "Number 2 of 6. One cell's values scatter about the glass's.", "atoms_in_the_cell": {"Cu": 66, "Si": 34}, "structure": {"method": "A learned potential's quench, relaxed in r²SCAN by VASP.", "cubic_cell_side_angstrom": 10.855, "positions_angstrom": {"Cu": [[3.78, 8.48, 3.86], [5.93, 9.89, 8.11], [1.7, 7.48, 5.22], [3.15, 0.37, 6.88], [7.18, 7.21, 8.18], [1.84, 4.46, 2.19], [2.81, 8.32, 1.58], [3.27, 2.89, 3.65], [6.88, 7.39, 10.7], [9.6, 2.4, 7.16], [8.24, 9.26, 7.2], [8.79, 0.75, 2.67], [5.22, 7.48, 1.79], [7.88, 7.79, 2.35], [3.2, 5.99, 0.78], [8.26, 7.05, 5.92], [0.29, 5.44, 8.27], [10.77, 4.0, 4.04], [5.86, 8.4, 6.05], [8.78, 6.01, 0.87], [8.57, 10.08, 4.71], [4.1, 3.29, 1.33], [10.52, 5.96, 5.8], [10.5, 8.68, 6.17], [6.38, 6.83, 4.17], [8.79, 5.0, 7.6], [8.36, 3.19, 3.12], [7.48, 3.89, 0.73], [5.4, 5.31, 8.73], [6.63, 4.43, 4.66], [4.05, 6.47, 5.16], [6.57, 3.74, 7.1], [8.52, 0.49, 8.44], [4.62, 5.06, 3.06], [4.81, 0.92, 0.71], [0.66, 2.85, 0.39], [8.0, 2.88, 9.08], [5.53, 5.3, 0.36], [9.79, 4.34, 10.18], [5.34, 9.45, 10.59], [6.92, 0.73, 10.25], [1.37, 7.79, 7.93], [7.02, 10.19, 1.54], [0.58, 9.15, 0.72], [1.78, 9.94, 4.99], [9.5, 10.64, 10.71], [4.13, 4.47, 6.57], [3.47, 9.14, 8.76], [2.74, 1.95, 10.2], [8.82, 5.69, 3.64], [4.24, 7.11, 7.6], [10.76, 6.98, 10.09], [1.17, 1.68, 7.75], [4.07, 2.46, 7.99], [2.12, 4.86, 4.8], [5.65, 2.93, 10.06], [4.45, 10.58, 4.8], [5.08, 2.08, 5.57], [2.45, 10.49, 2.71], [6.5, 0.62, 3.7], [2.76, 10.42, 0.17], [10.01, 1.69, 4.74], [9.1, 2.16, 0.66], [7.6, 2.04, 5.44], [2.11, 3.9, 8.47], [0.42, 6.28, 3.28]], "Si": [[6.31, 1.52, 7.89], [5.6, 2.84, 3.3], [6.3, 9.1, 3.71], [10.66, 2.13, 2.5], [4.36, 0.48, 9.22], [6.83, 5.52, 2.32], [7.71, 9.36, 9.62], [10.19, 1.88, 9.45], [2.69, 2.58, 5.93], [3.69, 4.24, 10.03], [7.59, 5.23, 9.62], [9.86, 0.13, 6.49], [2.25, 1.77, 1.76], [4.52, 7.25, 10.02], [1.33, 5.05, 10.52], [0.94, 8.64, 3.13], [9.64, 7.28, 7.97], [2.75, 6.49, 3.1], [9.59, 9.54, 2.33], [3.42, 8.91, 6.35], [4.65, 9.9, 2.12], [9.17, 8.25, 0.3], [10.35, 4.54, 1.74], [6.87, 1.79, 1.6], [0.86, 0.05, 9.72], [1.52, 1.26, 4.14], [6.05, 5.98, 6.44], [2.19, 5.81, 6.94], [0.57, 3.77, 6.48], [1.13, 10.09, 7.47], [6.55, 10.74, 5.98], [8.91, 3.99, 5.46], [9.66, 7.85, 4.1], [2.08, 7.74, 10.3]]}}, "density": {"method": "The volume that VASP's r²SCAN gave after the learned potential's quench.", "known_error": "Against 31 measured amorphous metals it was 3% high on average, and its root-mean-square error in a change was 9%.", "g_per_cm3": 6.69}, "resistivity": {"method": "Calculated by the Kubo–Greenwood formula, in r²SCAN without spin, by our plane-wave PAW DFT code, at 500 eV on a shifted 3×3×3 mesh. The formula's delta function is broadened to a half-width of 0.1 eV at 1/e of its height. The conductivity is averaged over the axes. The structure is VASP's relaxed one, with no thermal motion, so the temperature enters only by the Fermi function. Spin–orbit coupling, localisation beyond the cell, and a real sample's impurities, voids and surfaces are left out.", "known_error": "It narrowly missed our bar on 93 measured amorphous metals with under 40% of Mn, Fe and Co. It was about 10% low on average, and the root-mean-square error of the logarithm was 26% (32% among films), against 53% for one constant. By a split made afterwards, the 71 that are based on transition metals give 21% against 28%, with 83% of clearly different pairs in the right order, where our bar is 85%. All ten that measure over 300 µΩ cm came out at 0.4 to 0.7 of that. Only one of the 93 held nitrogen, and none was a boride or phosphide of an early transition metal.", "cautions": ["Some of these results are doubtful; see the notes after them."], "at_300_k_microohm_cm": 109.0, "at_other_broadenings_microohm_cm": {"0.05 eV": 116.0, "0.2 eV": 117.0, "0.4 eV": 123.0}, "notes_on_the_results": {"cautions": ["In this cell, the program found no broadening at which the conductivity is level at 300 K.", "Among the checked alloys that were calculated at 100 to 200 µΩ cm, one constant did as well as this method (22%), so a small difference from another such alloy may not be real."]}}, "density_of_states": {"method": "Our sums over the same levels, in r²SCAN without spin, by our plane-wave PAW DFT code, each broadened by exp(−x²/s²) with s = 0.15 eV, and counting both spins.", "known_error": "It wasn't checked against measurements. A measured Sommerfeld coefficient is larger than the bare one, by the electrons' coupling to vibrations and spins.", "at_the_fermi_level_per_ev_and_atom": 0.27}, "run_times": ["r²SCAN ground state and Kubo–Greenwood sums in our DFT code (100 atoms): 172 s on 16 vCPUs (AMD EPYC)."]}